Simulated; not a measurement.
{"formula": "NbPt", "space_group": "Pmma", "property": "surface energy and work function", "of": {"face": "(1 0 1)", "termination": "Nb, with Pt at 1.20 Å beneath it as cut"}, "method": {"name": "r²SCAN on a slab", "program": "dft", "known_error": "In our r²SCAN tests on four faces of Fe and Ni, work functions were 0.25 to 1.0 eV too low, and Fe's mean surface energy matched measurement; other magnets' are untested."}, "notes": ["The slab was started in the crystal's magnetic order, and no other was tried at the face.", "The surface stress is rough: in our test on one face of a metal, it went from 0.8 to 1.9 N/m with the mesh and the thickness.", "The cut breaks 42.0 Nb–Pt (2.81 to 2.85 Å), 5.2 Nb–Nb (2.94 Å) and 5.2 Pt–Pt (2.90 Å) bonds per nm², for the two new faces together.", "The slab is bare and stoichiometric. A learned potential (PET-OMat) chose its cut and starting positions, from which r²SCAN relaxed it. A reconstruction may have been missed, and no other thickness was tried.", "The values leave out spin–orbit coupling.", "The remaining notes are on the crystal's structure and ground state.", "A real form can lie above another if it is made at high pressure or temperature. DFT can also misrank two forms, as r²SCAN puts rutile above anatase, and hcp Co above bcc."], "caution": "The crystal's structure or ground state is in some doubt; see the notes after the results.", "structure": {"cell": {"a": 4.644, "b": 2.781, "c": 5.036}, "sites": [["Nb", "2e", 0.25, 0, 0.1795], ["Pt", "2f", 0.25, 0.5, 0.6727]], "relaxed_in": "r²SCAN", "starting_structure": "a calculated one from the Materials Project", "slab": {"atoms": 16, "thickness_A": 13.7, "surface_cell": {"a": 2.78, "b": 6.85, "gamma": 90.0}}}, "values": {"surface_energy_J_per_m2": 2.78, "work_function_eV": 4.12, "tensile_surface_stress_averaged_over_directions_N_per_m": 0.8, "outer_atoms_move_out_from_slab_middle_A": {"Nb": -0.26}}, "ground_state": {"method": "r²SCAN", "program": "dft", "energy_above_hull_meV_per_atom": 20, "magnetic_order": "ferromagnetic", "kind_of_order_is_decided_in_this_method": false}, "notes_on_the_results": {"notes": ["The remaining notes are on the crystal's structure and ground state.", "The crystal lies 20 meV per atom above another structure of this formula, one built by analogy with a form of VPt, in space group P4/mmm.", "The magnetic order is undecided, since the lowest states are too close to rank with confidence. DFT often gives a metal weak moments that the real one lacks, so this one's may not be real."]}, "run_times": {"this_property": ["The learned potential PET-OMat, first guess at the structure, which DFT may not use (4 atoms): 9 s on 4 vCPUs (AMD EPYC).", "The learned potential PET-OMat, screening and relaxations of candidate slabs, 3 runs (at most 96 atoms): from 15 s (1 face) to 45 s (12 faces) on 16 vCPUs, summing to 83 s.", "r²SCAN relaxation in a fixed cell, 4 runs (spin-polarised, cell with vacuum): from 3.0 min (12 atoms, 104 k-points, 3 steps) to 12 min (12 atoms, 104 k-points, 6 steps) on 16 vCPUs (AMD EPYC), summing to 23 min.", "r²SCAN single point, 6 runs: from 20 s (4 atoms, 3,120 k-points, spin-polarised) to 92 s (12 atoms, 220 k-points, spin-polarised, cell with vacuum) on 16 vCPUs (AMD EPYC), summing to 5.5 min.", "r²SCAN single point (4 atoms, 3,120 k-points): 11 s on 4 vCPUs (AMD EPYC).", "Together these used 8.0 vCPU-hours.", "These runs were for 3 cuts of its faces together."]}}